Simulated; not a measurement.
{"formula": "Ca6Ir2Au", "space_group": "Immm", "property": "Bader charges", "method": {"name": "r²SCAN, with Bader's analysis of the density", "program": "our DFT code", "known_error": "In our tests on over 100 crystals, our DFT code's and VASP's mean charges of an element differed by 0.01 e in the median, and by about 0.3 e at most, in perchlorates, where our DFT code's match a calculation with all the electrons."}, "notes": ["Sites are numbered by element in the order of the structure's list, and are given only where an element's atoms differ by 0.05 e or more.", "A Bader charge is not an oxidation state: in a salt it's usually smaller, and in an alloy it also counts how the atoms share the space.", "Our own script averages the atoms' charges, and gives any maximum of the density on a bond between two like atoms of a non-metal or metalloid to those atoms.", "Electrons between the atoms, as in an electride, count as an atom's unless the density has a maximum there.", "The values leave out spin–orbit coupling."], "caution": "The crystal's structure or ground state is in some doubt; see the notes after the results.", "values": {"mean_charges_e": {"Ca": 1.18, "Ir": -2.51, "Au": -2.08}, "charges_of_unlike_sites_e": {"Ca1": 1.19, "Ca2": 1.12, "Ca3": 1.25, "Ir1": -2.45, "Ir2": -2.57, "Au1": -1.49, "Au2": -2.68}, "mean_basin_volumes_Å3": {"Ca": 17.7, "Ir": 43.7, "Au": 50.0}}, "structure": {"cell": {"a": 9.476, "b": 9.618, "c": 10.692}, "sites": [["Ca", "8l", 0, 0.1731, 0.158], ["Ca", "8m", 0.3022, 0, 0.2494], ["Ca", "8n", 0.3219, 0.282, 0], ["Ir", "4e", 0.198, 0, 0], ["Ir", "4i", 0, 0, 0.3802], ["Au", "2b", 0, 0.5, 0.5], ["Au", "2d", 0.5, 0, 0.5]], "relaxed_in": "r²SCAN", "starting_structure": "a calculated one from the Alexandria database"}, "ground_state": {"method": "r²SCAN", "program": "our DFT code", "energy_above_hull_meV_per_atom": 48, "magnetic_order": "ferromagnetic"}, "notes_on_the_results": {"notes": ["The remaining notes are on the crystal's structure and ground state.", "DFT often gives a metal weak moments that the real one lacks, so this one's may not be real."]}, "run_times": {"this_property": ["Our DFT code, r²SCAN single point with Bader charges, 2 runs (18 atoms, 192 k-points, spin-polarised): 64 to 79 s each on 16 vCPUs (AMD EPYC)."]}}